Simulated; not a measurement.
{"formula": "LaZnGeBr", "space_group": "R-3m", "property": "relaxed structure and formation energy", "method": {"name": "r²SCAN+rVV10", "program": "dft", "known_error": "On layered crystals in our tests, it missed measured formation enthalpies by 0.08 eV per atom and volumes by 1.9% on average. Its competing phases and elements may have used any of our builds. Put on one zero, their energies agreed within 0.13 meV per atom in nine of ten, but about one magnetic run in fifty ended in another state."}, "notes": ["The hull is built from a list of measured and predicted phases of these elements, in the same method. Most of those were relaxed by a learned potential and then loosely by DFT, which in a few left the potential's cell as it was.", "Our list of phases has no other structure of this formula, so none was compared."], "caution": "Some of these results are doubtful; see the notes after them.", "structure": {"cell": {"a": 4.293, "c": 40.071}, "sites": [["La", "6c", 0, 0, 0.0828], ["Zn", "6c", 0, 0, 0.3091], ["Ge", "6c", 0, 0, 0.3741], ["Br", "6c", 0, 0, 0.2044]], "relaxed_in": "r²SCAN+rVV10", "before_relaxation": {"source": "a calculated one from the Alexandria database", "space_group": "R-3m", "cell": {"a": 4.342, "c": 41.932}, "sites": [["La", "6c", 0, 0, 0.0797], ["Zn", "6c", 0, 0, 0.3096], ["Ge", "6c", 0, 0, 0.3729], ["Br", "6c", 0, 0, 0.2098]]}}, "values": {"formation_energy_eV_per_atom": -1.153, "energy_above_hull_meV_per_atom": 53, "cohesive_energy_eV_per_atom": 4.02, "band_gap_eV": 0.64, "gap_is_direct": false, "least_direct_gap_eV": 1.07, "density_g_per_cm3": 5.56, "volume_Å3_per_atom": 26.64, "magnetic_order": "none", "dimensions_of_bonding": 2, "is_polar": false, "nearest_neighbours_Å": {"Zn–Ge": 2.57, "La–Ge": 3.0, "La–Br": 3.09}, "neighbours": {"La": "3 Ge at 3.00 Å, 3 Br at 3.09 Å and 3 Zn at 3.41 Å", "Zn": "4 Ge (3 at 2.57 and 1 at 2.60 Å), 3 Zn at 3.15 Å and 3 La at 3.41 Å", "Ge": "4 Zn (3 at 2.57 and 1 at 2.60 Å) and 3 La at 3.00 Å", "Br": "3 La at 3.09 Å [BrLa₃ trigonal pyramid]"}, "lowest_mixture_of_other_formulas": [{"formula": "La3Zn4Ge4", "space_group": "Immm", "share_of_atoms": 0.5, "formation_energy_eV_per_atom": -0.707, "structure_is_from": "OQMD"}, {"formula": "LaBr3", "space_group": "P6_3/m", "share_of_atoms": 0.333, "formation_energy_eV_per_atom": -2.301, "structure_is_from": "the Materials Project"}, {"formula": "La2Zn6Ge3", "space_group": "P-62m", "share_of_atoms": 0.083, "formation_energy_eV_per_atom": -0.521, "structure_is_from": "the Materials Project"}, {"formula": "La2Zn3Ge6", "space_group": "Cmcm", "share_of_atoms": 0.083, "formation_energy_eV_per_atom": -0.502, "structure_is_from": "the Materials Project"}], "energy_above_that_mixture_meV_per_atom": 53}, "notes_on_the_results": {"notes": ["DFT reaches this structure both by itself and after a learned potential has taken the relaxation's first steps. No distortion of lower symmetry was looked for, except any that an order of spins or orbitals brings, so the crystal may be unstable against one.", "With a gap as narrow as this crystal's, r²SCAN+rVV10 can put the wrong valley lowest, as it does in Ge.", "Through its 3 Br, La shares corners with 6 La (La–Br–La 88°). That count leaves out Zn and Ge.", "The strongest bonds, judged by their lengths, form layers, and the shortest contact between those is Br–Br at 3.91 Å.", "The formation energy is relative to double hcp La, hcp Zn, diamond Ge and solid Br₂.", "No moments survive from a start with parallel spins.", "The band gap is indirect, from Γ to the zone-boundary point k = (0.5, 0, 0.5). The least direct gap lies at the zone-boundary point k = (0.5, 0, 0.5). Here k is in the reciprocal axes of the conventional cell.", "At its size, the gap in r²SCAN+rVV10 is typically 20 to 40% too narrow, by our tests, and can be under half the real one."]}, "run_times": {"relaxation_and_ground_state": ["The learned potential PET-MAD, first guess at the structure, which DFT may not use (8 atoms): 12 s on 4 vCPUs (Intel Xeon).", "r²SCAN+rVV10 single point, 4 runs (8 atoms): from 13 s to 21 s (both of those: 200 k-points) on 4 vCPUs (Intel Xeon), summing to 70 s.", "r²SCAN+rVV10 relaxation, 3 runs (8 atoms): from 10 s (64 k-points, 3 steps) to 30 s (100 k-points, 6 steps) on 4 vCPUs (Intel Xeon), summing to 66 s.", "r²SCAN+rVV10 relaxation (8 atoms, 196 k-points, 2 steps): 8 s on 16 vCPUs (Intel Xeon).", "r²SCAN+rVV10 single point with band energies (8 atoms, 98 k-points, bands at 89 k-points): 8 s on 16 vCPUs (Intel Xeon).", "r²SCAN+rVV10 single point with band energies (8 atoms, 98 k-points, bands at 20 k-points): 11 s on 4 vCPUs (Intel Xeon).", "Together these used 15 vCPU-minutes."]}}